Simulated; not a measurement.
{"title": "On LiF(100), SiCl₄ hands one Cl to one Li atom, and leaves with one of the surface's halogen atoms", "sort": "barrier of a ligand exchange", "process": "A model of a step in thermal atomic layer etching. Materials and reagents are varied systematically, so this pair needn't be a known or workable etch.", "equation": "F* + SiCl₄ → Cl* + SiFCl₃", "notation": "A star marks what is bound to the surface. Each gas is the one written molecule, though some would condense or form dimers, as those of Al and Ga do strongly.", "surface": "LiF(100). The reacting atom is one of the top Li atoms, chosen for its low coordination. It starts with 5 F as neighbours, of which no F is terminal. Only paths that hand the ligand to that atom were searched.", "series": [{"series": "On fluorides and fluorinated surfaces, SiCl₄ hands one Cl to a metal atom, and leaves with one of the surface's halogen atoms", "what_changes": "the surface", "here": "LiF(100)"}, {"series": "On LiF(100), a reagent hands one Cl to one Li atom, and leaves with one of the surface's halogen atoms", "what_changes": "the reagent", "here": "SiCl₄"}, {"series": "On LiF(100), MCl₄ hands one Cl to one Li atom, and leaves with one of the surface's halogen atoms", "what_changes": "the central atom M", "here": "Si"}, {"series": "On LiF(100), a compound of Si hands one Cl to one Li atom, and leaves with one of the surface's halogen atoms", "what_changes": "the ligands that stay", "here": "SiCl₄"}, {"series": "On LiF(100), SiL₄ hands one L to one Li atom, and leaves with one of the surface's halogen atoms", "what_changes": "the ligand L", "here": "Cl"}], "method": {"slab": "The slab was cut from the crystal, at r²SCAN+rVV10's lattice, as a stoichiometric and nonpolar one whose ending the learned potential PET-MAD chose. Both its sides were relaxed in r²SCAN+rVV10 before its lowest atoms were held. For this record DFT relaxed all but the 60 held atoms of the slab's 150 (Li₇₅F₇₅), in a periodic cell of 11.58 by 11.58 Å at 118° (1.18 nm²) that is 27.5 Å high.", "dft": "Plane-wave PAW DFT, with a cutoff of 570 eV (around which the plane waves fade out), the Γ point alone, Gaussian smearing of 0.02 eV and a dipole correction. Each gas is one molecule in a box, at the same cutoff. Structures were converged on r²SCAN+rVV10's own forces, to 0.03 eV/Å unless a doubt says otherwise, by our optimiser, in which a learned potential only chooses the next point. Each energy is then a single point with a search for lower electronic states, magnetic ones included. The values in HSE06-D3(BJ), rev-vdW-DF2, RPBE and ωB97M-V are such single points on r²SCAN+rVV10's structures, and not those methods' own minima or saddles. RPBE has no dispersion term, so can put a state that dispersion binds, as it does a large adsorbed molecule, far too high.", "search": "Paths were searched with the potential PET-MAD (PET-MAD-S 1.6, learned from r²SCAN without spin), with D3(BJ) added. From 64 choices of reacting atoms it relaxed 205 poses with the bonds half made, tried to climb from 32 of them to saddles, and drove the bonds from 20 other starts, and found 16 paths, repeats included. The choices were of these sorts: Si goes to a bridging F of the same Li atom; Si goes to a bridging F that isn't bonded to that Li atom. 6 of the lowest paths were then tried in DFT. The record gives one that runs downhill from the gas if there is one, and otherwise the lowest, preferring those without side reactions. Each saddle has a negative curvature in DFT, and was followed down on both sides. A lower path, or another reaction altogether, may exist. Where a path's products lie above its saddle, it was ranked mostly by their energy in the potential. The chosen path began with the reagent's centre already on the anion, so DFT also sought the way there, by drawing that bond apart. The potential also searched for deeper bound states, from about 30 starts in which the ligand had already passed. By the potential, none was deep enough for its rise to the products to exceed the path's largest.", "zero_point_terms": "They are harmonic, from the vibrations of 15 atoms at and around the reacting bonds, with all the others held.", "warnings": "The optimiser's points go through the program's interface for dynamics, which can warn of a trajectory's energy whenever the search jumps to an unrelated structure. A real change of electronic state at a given structure shows against its single point, and is then listed as a doubt."}, "known_errors": ["This sort missed our check against the temperatures at which chlorosilanes begin to exchange Cl for F on fluoride powders, which tests only an order. Over 14 cases, the path's highest point over the free reagent in r²SCAN+rVV10 put 16 of 22 like pairs (73%) in the measured order, where the mark was 75% and chance gives 50%. No other reagent or sort of surface was tested. Si(CH₃)₄, which doesn't react, lay above SiCl₄ on 5 of the 5 fluorides that have both values, where the mark was 5 of 6. No single step's measured barrier was found.", "A search with twice the effort and another seed led DFT to a highest saddle or a product over 0.1 eV lower in 8 of 28 repeated cases (by up to 1.19 eV), and to another sort of outcome in 3. On bare oxides alone, it found a lower one in 4 of 7. A finer k-mesh changed 14 cases' energies by 0.003 eV on average (0.4% of their mean size), and by at most 0.01.", "Molecules and crystals passed our check of the changes between like cases, against measured or tabulated enthalpies, which include the vibrations that these energies lack. r²SCAN+rVV10's mean errors, with their shares of the enthalpies' mean size, were 0.17 eV (5%) for 19 sublimations of halides, 0.10 eV (9%) for 13 gaseous dimers and adducts, 0.31 eV (33%) for 9 gas reactions that each exchange two to four F for Cl (half of it from InF₃ alone) and 0.33 eV (35%) for 4 reactions that form gaseous acetylacetonates. In the first two groups its values mostly lie above the enthalpies. On r²SCAN+rVV10's structures the four shares were 4, 8, 50 and 52% in HSE06-D3(BJ); 11, 10, 39 and 46% in rev-vdW-DF2; 43, 42, 41 and 53% in RPBE; 4, 5, 35 and 24% in ωB97M-V.", "Energies are electronic ones, extrapolated to no smearing, with no zero-point, thermal or entropy terms and no spin–orbit coupling. They hold for this slab and coverage, and the slab's size wasn't varied for this case."], "doubts": ["Some of these results are doubtful; see the notes after them."], "reacting_bonds": {"site_and_mechanism": "Si goes to a bridging F of the same Li atom", "bonds_to_form": ["Cl153–Li52", "Si151–F123"], "bonds_to_break": ["Si151–Cl153"], "bonds_free_to_break_or_stay": ["F123–Li52"]}, "outcome": "One saddle was found on the path.", "values": [{"quantity": "barrier, for a later part of the step", "definition": "The energy of the saddle less that of the adsorbed complex. The path itself starts 0.64 eV above the latter, and no barrier between those two was calculated.", "eV": {"r²SCAN+rVV10": 0.98, "HSE06-D3(BJ)": 0.93, "rev-vdW-DF2": 0.99, "RPBE": 1.06, "ωB97M-V": 0.98}, "agreement": "The slab's 4 methods with dispersion span 0.06 eV, or 6% of r²SCAN+rVV10's value.", "zero_point_term_to_add_eV": {"r²SCAN+rVV10": 0.02}}, {"quantity": "saddle's energy from the gas, for a later part of the step", "definition": "The energy of the saddle less that of the reactants apart. It's negative where the saddle lies below the gas's level.", "eV": {"r²SCAN+rVV10": 0.57, "HSE06-D3(BJ)": 0.28, "rev-vdW-DF2": 0.69, "RPBE": 1.33, "ωB97M-V": 0.59}, "agreement": "The slab's 4 methods with dispersion agree on the sign, and span 0.41 eV, or 72% of r²SCAN+rVV10's value. RPBE, without dispersion, has the same sign as r²SCAN+rVV10.", "zero_point_term_to_add_eV": {"r²SCAN+rVV10": 0.03}}, {"quantity": "reverse barrier, for a part of the step", "definition": "The energy of the saddle less that of the path's end.", "eV": {"r²SCAN+rVV10": 1.21, "HSE06-D3(BJ)": 1.18, "rev-vdW-DF2": 1.09, "RPBE": 1.17, "ωB97M-V": 1.23}, "agreement": "The slab's 4 methods with dispersion span 0.14 eV, or 12% of r²SCAN+rVV10's value.", "zero_point_term_to_add_eV": {"r²SCAN+rVV10": 0.0}}, {"quantity": "largest rise, for a later part of the step", "definition": "Each method's own largest rise from one state to a later one, between the reactants and the products, among the states that it calculated. In r²SCAN+rVV10 it's from the adsorbed complex to the saddle.", "eV": {"r²SCAN+rVV10": 0.98, "HSE06-D3(BJ)": 0.93, "rev-vdW-DF2": 0.99, "RPBE": 1.33, "ωB97M-V": 0.98}, "agreement": "The slab's 4 methods with dispersion span 0.06 eV, or 6% of r²SCAN+rVV10's value.", "zero_point_term_to_add_eV": {"r²SCAN+rVV10": 0.02}}, {"quantity": "adsorption energy", "definition": "The energy of the adsorbed complex less that of the reactants apart. It's negative where the gas binds, before it reacts. Only places near the reacting sites were searched.", "eV": {"r²SCAN+rVV10": -0.41, "HSE06-D3(BJ)": -0.65, "rev-vdW-DF2": -0.3, "RPBE": 0.27, "ωB97M-V": -0.4}, "agreement": "The slab's 4 methods with dispersion agree on the sign, and span 0.35 eV, or 85% of r²SCAN+rVV10's value. RPBE, without dispersion, has the opposite sign to r²SCAN+rVV10.", "zero_point_term_to_add_eV": {"r²SCAN+rVV10": 0.01}}, {"quantity": "reaction energy", "definition": "The energy of the products apart less that of the reactants apart. It's negative where the step releases energy. The surface after was relaxed from this path's end, and may not be in its lowest form.", "eV": {"r²SCAN+rVV10": -0.25, "HSE06-D3(BJ)": -0.34, "rev-vdW-DF2": -0.12, "RPBE": -0.02, "ωB97M-V": -0.27}, "agreement": "The slab's 4 methods with dispersion agree on the sign, and span 0.22 eV, or 88% of r²SCAN+rVV10's value.", "zero_point_term_to_add_eV": {"r²SCAN+rVV10": 0.01}}, {"quantity": "reaction energy before anything leaves", "definition": "The energy of the path's end less that of the reactants apart.", "eV": {"r²SCAN+rVV10": -0.64, "HSE06-D3(BJ)": -0.9, "rev-vdW-DF2": -0.41, "RPBE": 0.16, "ωB97M-V": -0.64}, "agreement": "The slab's 4 methods with dispersion agree on the sign, and span 0.49 eV, or 77% of r²SCAN+rVV10's value. RPBE, without dispersion, has the opposite sign to r²SCAN+rVV10.", "zero_point_term_to_add_eV": {"r²SCAN+rVV10": 0.03}}, {"quantity": "desorption energy of what leaves", "definition": "The energy of the products apart less that of the path's end. It includes the surface's relaxation afterwards, and no barrier to it was searched for.", "eV": {"r²SCAN+rVV10": 0.39, "HSE06-D3(BJ)": 0.56, "rev-vdW-DF2": 0.29, "RPBE": -0.18, "ωB97M-V": 0.37}, "agreement": "The slab's 4 methods with dispersion agree on the sign, and span 0.27 eV, or 69% of r²SCAN+rVV10's value. RPBE, without dispersion, has the opposite sign to r²SCAN+rVV10.", "zero_point_term_to_add_eV": {"r²SCAN+rVV10": -0.01}}], "rate_constants": {"about": "log₁₀ of rates in s⁻¹ over one saddle at one site, by harmonic transition-state theory. Each takes its method's energies, and r²SCAN+rVV10's quantum vibrations of the atoms that the zero-point terms cover, with those under 50 cm⁻¹ raised to that. The spread is that of the methods with dispersion. It isn't the whole error, since tunnelling, other paths, anharmonic motion and the other atoms' entropy are left out. None is given where a barrier is too low for the theory, or from a molecule that the method binds by under 3kT. They haven't been checked against measurements, and aren't rates of growth or etching.", "tables": [{"of": "From the gas over the saddle. It's for a free site and an ideal gas at 1 Torr, and holds while adsorbed molecules mostly desorb again. None is given where they would mostly fill the site. That saddle is only a later part's, and an earlier one may lie higher.", "rates": [{"celsius": 150, "log10_per_second": {"r²SCAN+rVV10": -6.6, "HSE06-D3(BJ)": -3.1, "rev-vdW-DF2": -7.9, "RPBE": -15.7, "ωB97M-V": -6.7}, "spread_in_decades": 4.8}, {"celsius": 250, "log10_per_second": {"r²SCAN+rVV10": -5.1, "HSE06-D3(BJ)": -2.3, "rev-vdW-DF2": -6.2, "RPBE": -12.4, "ωB97M-V": -5.2}, "spread_in_decades": 3.9}, {"celsius": 350, "log10_per_second": {"r²SCAN+rVV10": -4.0, "HSE06-D3(BJ)": -1.7, "rev-vdW-DF2": -4.9, "RPBE": -10.2, "ωB97M-V": -4.1}, "spread_in_decades": 3.2}]}, {"of": "From the adsorbed complex over the saddle. The molecule can desorb instead, so this doesn't rank gases by how readily they react. That saddle is only a later part's, and an earlier one may lie higher.", "rates": [{"celsius": 150, "log10_per_second": {"r²SCAN+rVV10": 0.1, "HSE06-D3(BJ)": 0.7, "rev-vdW-DF2": 0.0, "RPBE": null, "ωB97M-V": 0.0}, "spread_in_decades": 0.7}, {"celsius": 250, "log10_per_second": {"r²SCAN+rVV10": 2.4, "HSE06-D3(BJ)": 2.8, "rev-vdW-DF2": 2.3, "RPBE": null, "ωB97M-V": 2.3}, "spread_in_decades": 0.5}, {"celsius": 350, "log10_per_second": {"r²SCAN+rVV10": 3.9, "HSE06-D3(BJ)": 4.3, "rev-vdW-DF2": 3.8, "RPBE": null, "ωB97M-V": 3.8}, "spread_in_decades": 0.5}]}, {"of": "Backwards from the path's end over the saddle. The molecule can desorb instead, so this doesn't rank gases by how readily they react. That saddle is only a later part's, and an earlier one may lie higher.", "rates": [{"celsius": 150, "log10_per_second": {"r²SCAN+rVV10": -2.6, "HSE06-D3(BJ)": -2.3, "rev-vdW-DF2": -1.2, "RPBE": null, "ωB97M-V": -2.8}, "spread_in_decades": 1.6}, {"celsius": 250, "log10_per_second": {"r²SCAN+rVV10": 0.2, "HSE06-D3(BJ)": 0.4, "rev-vdW-DF2": 1.3, "RPBE": null, "ωB97M-V": 0.0}, "spread_in_decades": 1.3}, {"celsius": 350, "log10_per_second": {"r²SCAN+rVV10": 2.0, "HSE06-D3(BJ)": 2.2, "rev-vdW-DF2": 3.0, "RPBE": null, "ωB97M-V": 1.9}, "spread_in_decades": 1.1}]}]}, "states": {"about": "All of these are r²SCAN+rVV10's, unless a key names another method. An atom's number is its place in the cell, and a bonded neighbour is any atom within about 1.3 times the sum of the covalent radii, which at a saddle can be a mere contact. Energies count from the surface before the step, with any arriving gas far away. An imaginary wavenumber is from DFT's curvature along a direction that the optimiser's model gave, so its size is a lower limit. A slab's gap and edges are those of the whole thin slab at its k-points, surface states and underside included, so they aren't the material's own. Where a molecule has no bound empty level, its LUMO is a state of its box. The dipole is the whole cell's, and is positive where its positive end is on top.", "in_order": [{"state": "the surface before the step", "is": "a minimum", "lengths_Å": {"F123–Li52": 1.99}, "bonded_neighbours_Å": {"Li52": "F110 1.95, F129 1.99, F124 1.99, F122 1.99, F123 1.99", "F123": "Li62 1.98, Li56 1.99, Li52 1.99, Li53 1.99, Li54 2.00"}, "bader_charges_e": {"Li52": 0.92, "F123": -0.91}, "gap_eV": {"r²SCAN+rVV10": 7.77, "HSE06-D3(BJ)": 8.75}, "band_edges_from_the_vacuum_eV": {"r²SCAN+rVV10": {"highest_filled": -8.18, "lowest_empty": -0.41}, "HSE06-D3(BJ)": {"highest_filled": -9.27, "lowest_empty": -0.53}}, "dipole_e_Å": -0.02}, {"state": "the arriving gas", "is": "a molecule of SiCl₄", "lengths_Å": {"Si151–Cl153": 2.02}, "bonded_neighbours_Å": {"Si151": "Cl155 2.02, Cl152 2.02, Cl153 2.02, Cl154 2.02", "Cl153": "Si151 2.02"}, "bader_charges_e": {"Si151": 3.03, "Cl153": -0.76}, "homo_lumo_gap_eV": {"r²SCAN+rVV10": 7.08, "HSE06-D3(BJ)": 7.89}}, {"state": "the adsorbed complex", "is": "a minimum off the path, the lowest that was found with the gas whole, which may lie at another site", "energy_eV": -0.41, "lengths_Å": {"Si151–Cl153": 2.02, "Cl155–Li74": 2.84, "Cl152–Li52": 2.85}, "bonded_neighbours_Å": {"Li52": "F110 1.96, F124 1.99, F129 1.99, F122 1.99, F123 2.00, Cl152 2.85", "Li74": "F119 1.96, F124 1.99, F133 1.99, F122 1.99, F135 2.00, Cl155 2.84", "Si151": "Cl153 2.02, Cl154 2.02, Cl155 2.02, Cl152 2.02", "Cl152": "Si151 2.02, Li52 2.85", "Cl153": "Si151 2.02", "Cl155": "Si151 2.02, Li74 2.84"}, "bader_charges_e": {"Li52": 0.91, "Li74": 0.91, "Si151": 3.03, "Cl152": -0.76, "Cl153": -0.76, "Cl155": -0.76, "sum over the atoms from the gas": 0.0}, "gap_eV": {"r²SCAN+rVV10": 6.63, "HSE06-D3(BJ)": 7.77}, "dipole_e_Å": 0.02, "other_bonds_since_the_reactants": "Li52–Cl152 and Li74–Cl155 formed"}, {"state": "the path's start", "is": "a minimum", "energy_eV": 0.23, "lengths_Å": {"Cl153–Li52": 2.44, "Si151–F123": 1.69, "Si151–Cl153": 2.2, "F123–Li52": 2.34}, "other_bonds_since_the_reactants": "Li56–Cl154 and Li62–Cl155 formed, and Li54–F123 and Li62–F123 parted"}, {"state": "the saddle", "is": "a saddle", "energy_eV": 0.57, "lengths_Å": {"Cl153–Li52": 2.44, "Si151–F123": 1.63, "Si151–Cl153": 2.33, "F123–Li52": 3.78}, "angles_deg": {"Si151–Cl153–Li52": 122, "F123–Li52–Cl153": 44, "Cl153–Si151–F123": 81, "Li52–F123–Si151": 93}, "imaginary_wavenumber_per_cm": 49, "bonded_neighbours_Å": {"Li52": "F122 1.84, F129 1.99, F124 2.02, F110 2.15, Cl153 2.44", "F123": "Si151 1.63, Li56 1.88", "Si151": "F123 1.63, Cl152 2.04, Cl155 2.08, Cl154 2.16, Cl153 2.33", "Cl153": "Si151 2.33, Li52 2.44"}, "bader_charges_e": {"Li52": 0.91, "F123": -0.9, "Si151": 3.08, "Cl153": -0.79}, "gap_eV": {"r²SCAN+rVV10": 5.66, "HSE06-D3(BJ)": 6.18}, "dipole_e_Å": -0.98, "other_bonds_since_the_reactants": "Li62–Cl155 formed, and Li53–F123, Li54–F123 and Li62–F123 parted"}, {"state": "the path's end", "is": "a minimum", "energy_eV": -0.64, "lengths_Å": {"Cl153–Li52": 2.38, "Si151–F123": 1.58, "Si151–Cl153": 4.58, "F123–Li52": 6.52}, "bonded_neighbours_Å": {"Li52": "F122 1.88, F110 2.00, F124 2.03, F129 2.03, Cl153 2.38", "F123": "Si151 1.58, Li66 2.16", "Si151": "F123 1.58, Cl152 2.00, Cl154 2.01, Cl155 2.02", "Cl153": "Li62 2.38, Li53 2.38, Li52 2.38, Li56 2.38"}, "bader_charges_e": {"Li52": 0.91, "F123": -0.87, "Si151": 3.14, "Cl153": -0.88}, "gap_eV": {"r²SCAN+rVV10": 6.02, "HSE06-D3(BJ)": 6.76}, "dipole_e_Å": -0.15, "other_bonds_since_the_reactants": "Li53–Cl153, Li56–Cl153, Li62–Cl153, Li65–Cl155 and Li66–F123 formed, and Li53–F123, Li54–F123, Li56–F123 and Li62–F123 parted"}, {"state": "the surface after the step", "is": "a minimum", "lengths_Å": {"Cl153–Li52": 2.37}, "bonded_neighbours_Å": {"Li52": "F122 1.88, F110 2.00, F129 2.04, F124 2.04, Cl153 2.37", "Cl153": "Li53 2.36, Li62 2.37, Li52 2.37, Li56 2.37"}, "bader_charges_e": {"Li52": 0.91, "Cl153": -0.88}, "gap_eV": {"r²SCAN+rVV10": 6.59, "HSE06-D3(BJ)": 7.14}, "band_edges_from_the_vacuum_eV": {"r²SCAN+rVV10": {"highest_filled": -7.44, "lowest_empty": -0.85}, "HSE06-D3(BJ)": {"highest_filled": -8.1, "lowest_empty": -0.96}}, "dipole_e_Å": -0.3, "other_bonds_since_the_reactants": "Li53–Cl153, Li56–Cl153 and Li62–Cl153 formed"}, {"state": "the leaving gas", "is": "a molecule of SiCl₃F", "lengths_Å": {"Si151–F123": 1.57}, "bonded_neighbours_Å": {"F123": "Si151 1.57", "Si151": "F123 1.57, Cl152 2.01, Cl155 2.01, Cl154 2.01"}, "bader_charges_e": {"F123": -0.86, "Si151": 3.14}, "homo_lumo_gap_eV": {"r²SCAN+rVV10": 7.46, "HSE06-D3(BJ)": 8.19}}]}, "structures": {"about": "Positions in Å of the reacting groups and the atoms that hold them, with the vacuum along +z. The minima and saddles are r²SCAN+rVV10's. The slab is periodic in its plane, so two bonded atoms may be printed a cell apart.", "the path's start": "Li52 5.90 5.96 14.11; Li53 6.62 2.98 13.98; Li56 3.65 2.21 14.11; Li62 2.88 5.23 14.02; Li65 0.32 4.43 13.95; Li66 1.01 1.70 13.96; F110 5.77 5.75 12.03; F122 6.85 7.54 13.93; F123 4.92 4.01 14.97; F124 7.48 4.74 13.97; F129 4.07 6.76 13.96; Si151 4.64 4.18 16.63; Cl152 5.87 3.44 18.11; Cl153 5.83 6.02 16.54; Cl154 3.59 2.24 16.54; Cl155 2.88 5.22 16.93", "the saddle": "Li52 5.89 5.97 14.17; Li53 6.65 2.96 14.04; Li56 3.63 2.18 13.99; Li62 2.85 5.26 14.02; Li65 0.32 4.43 13.96; Li66 1.01 1.71 14.05; F110 5.77 5.75 12.04; F122 6.84 7.53 13.99; F123 4.24 2.89 15.62; F124 7.48 4.74 13.96; F129 4.08 6.77 13.96; Si151 3.70 3.71 16.93; Cl152 4.47 3.33 18.77; Cl153 5.53 5.06 16.41; Cl154 2.05 2.32 17.07; Cl155 2.46 5.36 16.67", "the path's end": "Li52 5.87 5.92 14.02; Li53 6.59 3.00 14.02; Li56 3.68 2.26 14.01; Li62 2.95 5.18 14.02; Li65 0.32 4.42 13.93; Li66 0.99 1.69 13.99; F110 5.78 5.77 12.03; F122 6.83 7.53 13.99; F123 1.02 1.73 16.15; F124 7.56 4.79 13.96; F129 4.08 6.88 13.96; Si151 1.06 2.70 17.39; Cl152 2.91 2.65 18.16; Cl153 4.76 4.09 15.09; Cl154 -0.31 2.03 18.71; Cl155 0.58 4.56 16.78"}, "notes_on_the_results": {"doubts": ["The path's start lies 0.64 eV above the adsorbed complex. No path up to it was converged, so a higher saddle may lie there.", "Another proposed path, which might be lower, came to nothing in DFT. The path has a hump, at which no saddle was found.", "The bond Si151–F123 is already made at the path's start, so the reagent is chemically bound there. No saddle was located for that bond's forming, and in like steps that saddle is often the higher one.", "DFT also converged a saddle 0.39 eV lower, on a proposed path that it didn't follow. That may belong to only a part of the step or lead to a poorer product, or the barrier may be that much lower."]}, "run_times": ["search for a molecule's low forms with the learned potential OrbMol-v2, 2 runs (5 atoms): 13 to 18 s each on 8 vCPUs (AMD EPYC).", "search for the step's paths with the learned potential PET-MAD and D3(BJ) (155 atoms): 5,245 s on 16 vCPUs (AMD EPYC).", "r²SCAN+rVV10 relaxation, with the learned potential PET-MAD choosing the steps, 5 runs (150 to 155 atoms): 31 to 186 s each on 16 vCPUs (AMD EPYC, Intel Xeon).", "r²SCAN+rVV10 single point, with a search for lower electronic states, 8 runs (150 to 155 atoms): 37 to 144 s each on 16 vCPUs (AMD EPYC, Intel Xeon).", "r²SCAN+rVV10 relaxation of a molecule in the DFT code, with the learned potential PET-MAD choosing the steps, 3 runs (5 atoms): 16 to 32 s each on 8 vCPUs (AMD EPYC, Intel Xeon).", "r²SCAN+rVV10 single point of a molecule in the DFT code, with a search for lower electronic states, 5 runs (5 atoms): 22 to 35 s each on 8 vCPUs (AMD EPYC, Intel Xeon).", "r²SCAN+rVV10 search for saddles and their ends in the DFT code, with the learned potential PET-MAD choosing the steps, 2 runs (155 atoms): 1,810 to 6,946 s each on 16 vCPUs (AMD EPYC).", "rev-vdW-DF2 single point of a molecule in the DFT code, with a search for lower electronic states, 4 runs (5 atoms): 15 to 30 s each on 8 vCPUs (AMD EPYC, Intel Xeon).", "RPBE single point of a molecule in the DFT code, with a search for lower electronic states, 4 runs (5 atoms): 8 to 17 s each on 8 vCPUs (AMD EPYC, Intel Xeon).", "HSE06-D3(BJ) single point of a molecule in the DFT code, with a search for lower electronic states, 4 runs (5 atoms): 16 to 37 s each on 8 vCPUs (AMD EPYC, Intel Xeon).", "ωB97M-V single point of a molecule in the DFT code, with a search for lower electronic states, 4 runs (5 atoms): 55 to 118 s each on 8 vCPUs (AMD EPYC, Intel Xeon).", "rev-vdW-DF2 single point, with a search for lower electronic states, 2 runs (150 atoms): 28 to 60 s each on 16 vCPUs (AMD EPYC).", "RPBE single point, with a search for lower electronic states, 2 runs (150 atoms): 17 to 54 s each on 16 vCPUs (AMD EPYC, Intel Xeon).", "HSE06-D3(BJ) single point, with a search for lower electronic states (150 atoms): 21 s on one H200.", "ωB97M-V single point, with a search for lower electronic states (150 atoms): 25 s on one H200.", "rev-vdW-DF2 single points on 4 structures in the DFT code, with a search for lower electronic states (155 atoms): 201 s on 16 vCPUs (AMD EPYC).", "RPBE single points on 4 structures in the DFT code, with a search for lower electronic states (155 atoms): 403 s on 16 vCPUs (Intel Xeon).", "HSE06-D3(BJ) single points on 4 structures in the DFT code, with a search for lower electronic states (155 atoms): 52 s on one H100.", "ωB97M-V single points on 4 structures in the DFT code, with a search for lower electronic states (155 atoms): 102 s on one H100.", "r²SCAN+rVV10 force constants by finite differences in the DFT code, 5 runs (150 to 155 atoms): 838 to 4,211 s each on 16 vCPUs (AMD EPYC, Intel Xeon).", "r²SCAN+rVV10 force constants by finite differences in the DFT code, 2 runs (5 atoms): 74 to 181 s each on 8 vCPUs (AMD EPYC, Intel Xeon).", "search for bound states with the learned potential PET-MAD and D3(BJ) (155 atoms): 348 s on 16 vCPUs (AMD EPYC).", "search for low forms with the learned potential PET-MAD and D3(BJ) (150 atoms): 1,852 s on 16 vCPUs (AMD EPYC).", "HSE06-D3(BJ) single point, with a search for lower electronic states (150 atoms): 218 s on 16 vCPUs (AMD EPYC).", "ωB97M-V single point, with a search for lower electronic states (150 atoms): 741 s on 16 vCPUs (AMD EPYC).", "r²SCAN+rVV10 relaxation of a molecule in the DFT code, with the learned potential OrbMol-v2 choosing the steps, 2 runs (5 atoms): 16 to 17 s each on 16 vCPUs (AMD EPYC)."]}